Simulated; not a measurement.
{"formula": "Sr2V3O9", "space_group": "P2_1/c", "property": "infrared spectrum", "method": {"name": "r²SCAN+U (U = 1 eV on V), from the harmonic vibrations at Γ and the Born charges, with those charges from Berry phases, and with the electronic permittivity in HSE06", "program": "dft", "known_error": "In our tests of r²SCAN on 200 measured infrared and Raman lines of 41 crystals, half of the frequencies were within 1.6% and nine in ten within 7%, soft ones worst, but no intensity was compared with a measurement; none of those tests was on a magnet."}, "notes": ["In our tests HSE06's electronic permittivity was 5% below the measured one in MnO, and 7 to 25% below PBEsol+U's in four oxides.", "By symmetry, the optical modes are 42Ag + 42Bg, seen in Raman spectra alone; and 41Au + 40Bu, seen in infrared spectra alone.", "Only a few kinds of bond are examined in naming a mode's motion, so it may also stretch others.", "The lines are at their harmonic, transverse frequencies. Stability away from Γ wasn't calculated. Intensities are areas, averaged over directions and for a mole of the formula as it's written. A relative one has the largest as 100, and is null where symmetry forbids the line. Brackets give the direction of the field that is absorbed. Only the main shares of the kinetic energy are given.", "The remaining notes are on the crystal's structure and ground state.", "r²SCAN+U can choose the wrong magnetic order, or give one to a crystal that really has none.", "A U can give moments to a compound with one d electron that really has none, as it does the metal SrVO₃, and VO₂, whose ions really pair."], "caution": "Some of these results are doubtful; see the notes after them.", "values": {"infrared_active_lines": 81, "strongest_line_cm-1": 772, "its_intensity_km_per_mol": 2469, "total_intensity_km_per_mol": 13048, "highest_polar_longitudinal_frequency_cm-1": 978, "lines": [{"frequency_cm-1": 14, "symmetry": "Au (∥ b)", "relative_intensity": 0, "raman_active": false, "kinetic_energy": "Sr 53%, O 39%"}, {"frequency_cm-1": 36, "symmetry": "Ag", "relative_intensity": null, "raman_active": true, "kinetic_energy": "Sr 57%, O 26%, V 17%"}, {"frequency_cm-1": 36, "symmetry": "Bg", "relative_intensity": null, "raman_active": true, "kinetic_energy": "Sr 66%, O 26%"}, {"frequency_cm-1": 51, "symmetry": "Ag", "relative_intensity": null, "raman_active": true, "kinetic_energy": "V 39%, O 34%, Sr 27%"}, {"frequency_cm-1": 59, "symmetry": "Au (∥ b)", "relative_intensity": 0, "raman_active": false, "kinetic_energy": "Sr 77%"}, {"frequency_cm-1": 67, "symmetry": "Bu (⊥ b)", "relative_intensity": 0, "raman_active": false, "kinetic_energy": "Sr 67%, O 26%"}, {"frequency_cm-1": 68, "symmetry": "Au (∥ b)", "relative_intensity": 0, "raman_active": false, "kinetic_energy": "Sr 66%, O 22%"}, {"frequency_cm-1": 69, "symmetry": "Bu (⊥ b)", "relative_intensity": 0, "raman_active": false, "kinetic_energy": "Sr 60%, O 30%"}, {"frequency_cm-1": 71, "symmetry": "Bg", "relative_intensity": null, "raman_active": true, "kinetic_energy": "Sr 56%, O 28%, V 16%"}, {"frequency_cm-1": 76, "symmetry": "Ag", "relative_intensity": null, "raman_active": true, "kinetic_energy": "Sr 58%, O 25%, V 17%"}, {"frequency_cm-1": 77, "symmetry": "Bu (⊥ b)", "relative_intensity": 5, "raman_active": false, "kinetic_energy": "Sr 47%, O 35%, V 18%"}, {"frequency_cm-1": 85, "symmetry": "Bg", "relative_intensity": null, "raman_active": true, "kinetic_energy": "Sr 61%, O 25%"}, {"frequency_cm-1": 89, "symmetry": "Bg", "relative_intensity": null, "raman_active": true, "kinetic_energy": "Sr 82%"}, {"frequency_cm-1": 90, "symmetry": "Ag", "relative_intensity": null, "raman_active": true, "kinetic_energy": "Sr 40%, O 31%, V 29%"}, {"frequency_cm-1": 98, "symmetry": "Au (∥ b)", "relative_intensity": 0, "raman_active": false, "kinetic_energy": "Sr 51%, O 31%, V 18%"}, {"frequency_cm-1": 99, "symmetry": "Ag", "relative_intensity": null, "raman_active": true, "kinetic_energy": "Sr 89%"}, {"frequency_cm-1": 103, "symmetry": "Au (∥ b)", "relative_intensity": 0, "raman_active": false, "kinetic_energy": "Sr 80%, O 15%"}, {"frequency_cm-1": 109, "symmetry": "Ag", "relative_intensity": null, "raman_active": true, "kinetic_energy": "O 44%, V 28%, Sr 28%"}, {"frequency_cm-1": 109, "symmetry": "Bu (⊥ b)", "relative_intensity": 1, "raman_active": false, "kinetic_energy": "Sr 46%, O 32%, V 22%"}, {"frequency_cm-1": 113, "symmetry": "Bg", "relative_intensity": null, "raman_active": true, "kinetic_energy": "Sr 90%"}, {"frequency_cm-1": 114, "symmetry": "Ag", "relative_intensity": null, "raman_active": true, "kinetic_energy": "Sr 84%"}, {"frequency_cm-1": 120, "symmetry": "Bu (⊥ b)", "relative_intensity": 0, "raman_active": false, "kinetic_energy": "Sr 66%, O 23%"}, {"frequency_cm-1": 123, "symmetry": "Bg", "relative_intensity": null, "raman_active": true, "kinetic_energy": "O 59%, V 23%, Sr 18%"}, {"frequency_cm-1": 123, "symmetry": "Au (∥ b)", "relative_intensity": 0, "raman_active": false, "kinetic_energy": "O 75%"}, {"frequency_cm-1": 125, "symmetry": "Bg", "relative_intensity": null, "raman_active": true, "kinetic_energy": "Sr 35%, O 34%, V 30%"}, {"frequency_cm-1": 126, "symmetry": "Bu (⊥ b)", "relative_intensity": 1, "raman_active": false, "kinetic_energy": "O 45%, Sr 36%, V 20%"}, {"frequency_cm-1": 127, "symmetry": "Au (∥ b)", "relative_intensity": 0, "raman_active": false, "kinetic_energy": "O 56%, V 23%, Sr 21%"}, {"frequency_cm-1": 127, "symmetry": "Bg", "relative_intensity": null, "raman_active": true, "kinetic_energy": "Sr 45%, O 34%, V 21%"}, {"frequency_cm-1": 132, "symmetry": "Ag", "relative_intensity": null, "raman_active": true, "kinetic_energy": "Sr 59%, O 32%"}, {"frequency_cm-1": 135, "symmetry": "Bu (⊥ b)", "relative_intensity": 2, "raman_active": false, "kinetic_energy": "Sr 53%, O 37%"}, {"frequency_cm-1": 140, "symmetry": "Au (∥ b)", "relative_intensity": 12, "raman_active": false, "kinetic_energy": "Sr 56%, O 29%"}, {"frequency_cm-1": 141, "symmetry": "Ag", "relative_intensity": null, "raman_active": true, "kinetic_energy": "Sr 53%, O 28%, V 19%"}, {"frequency_cm-1": 141, "symmetry": "Bu (⊥ b)", "relative_intensity": 5, "raman_active": false, "kinetic_energy": "Sr 39%, O 36%, V 24%"}, {"frequency_cm-1": 144, "symmetry": "Bg", "relative_intensity": null, "raman_active": true, "kinetic_energy": "Sr 42%, O 37%, V 20%"}, {"frequency_cm-1": 146, "symmetry": "Au (∥ b)", "relative_intensity": 5, "raman_active": false, "kinetic_energy": "Sr 51%, O 34%, V 15%"}, {"frequency_cm-1": 147, "symmetry": "Bu (⊥ b)", "relative_intensity": 2, "raman_active": false, "kinetic_energy": "O 51%, Sr 27%, V 22%"}, {"frequency_cm-1": 148, "symmetry": "Ag", "relative_intensity": null, "raman_active": true, "kinetic_energy": "O 46%, Sr 28%, V 26%"}, {"frequency_cm-1": 155, "symmetry": "Ag", "relative_intensity": null, "raman_active": true, "kinetic_energy": "O 59%, V 28%"}, {"frequency_cm-1": 158, "symmetry": "Au (∥ b)", "relative_intensity": 0, "raman_active": false, "kinetic_energy": "O 51%, Sr 34%, V 15%"}, {"frequency_cm-1": 163, "symmetry": "Bg", "relative_intensity": null, "raman_active": true, "kinetic_energy": "O 71%, V 18%"}, {"frequency_cm-1": 170, "symmetry": "Bg", "relative_intensity": null, "raman_active": true, "kinetic_energy": "O 50%, V 27%, Sr 23%"}, {"frequency_cm-1": 171, "symmetry": "Ag", "relative_intensity": null, "raman_active": true, "kinetic_energy": "O 52%, V 43%"}, {"frequency_cm-1": 171, "symmetry": "Bu (⊥ b)", "relative_intensity": 6, "raman_active": false, "kinetic_energy": "O 72%, Sr 16%"}, {"frequency_cm-1": 175, "symmetry": "Bg", "relative_intensity": null, "raman_active": true, "kinetic_energy": "O 62%, Sr 21%, V 17%"}, {"frequency_cm-1": 175, "symmetry": "Au (∥ b)", "relative_intensity": 0, "raman_active": false, "kinetic_energy": "O 58%, Sr 26%, V 16%"}, {"frequency_cm-1": 176, "symmetry": "Bu (⊥ b)", "relative_intensity": 0, "raman_active": false, "kinetic_energy": "O 61%, V 30%"}, {"frequency_cm-1": 178, "symmetry": "Ag", "relative_intensity": null, "raman_active": true, "kinetic_energy": "O 66%, Sr 19%, V 15%"}, {"frequency_cm-1": 181, "symmetry": "Bg", "relative_intensity": null, "raman_active": true, "kinetic_energy": "O 48%, V 38%"}, {"frequency_cm-1": 181, "symmetry": "Au (∥ b)", "relative_intensity": 0, "raman_active": false, "kinetic_energy": "O 60%, V 33%"}, {"frequency_cm-1": 187, "symmetry": "Au (∥ b)", "relative_intensity": 0, "raman_active": false, "kinetic_energy": "O 75%"}, {"frequency_cm-1": 193, "symmetry": "Bu (⊥ b)", "relative_intensity": 0, "raman_active": false, "kinetic_energy": "O 57%, V 25%, Sr 19%"}, {"frequency_cm-1": 197, "symmetry": "Bu (⊥ b)", "relative_intensity": 0, "raman_active": false, "kinetic_energy": "O 69%, V 27%"}, {"frequency_cm-1": 197, "symmetry": "Ag", "relative_intensity": null, "raman_active": true, "kinetic_energy": "O 82%"}, {"frequency_cm-1": 200, "symmetry": "Au (∥ b)", "relative_intensity": 0, "raman_active": false, "kinetic_energy": "O 55%, V 44%"}, {"frequency_cm-1": 201, "symmetry": "Bg", "relative_intensity": null, "raman_active": true, "kinetic_energy": "O 62%, V 26%"}, {"frequency_cm-1": 205, "symmetry": "Bg", "relative_intensity": null, "raman_active": true, "kinetic_energy": "O 55%, V 42%"}, {"frequency_cm-1": 208, "symmetry": "Ag", "relative_intensity": null, "raman_active": true, "kinetic_energy": "O 62%, V 21%, Sr 17%"}, {"frequency_cm-1": 210, "symmetry": "Ag", "relative_intensity": null, "raman_active": true, "kinetic_energy": "O 61%, V 33%"}, {"frequency_cm-1": 213, "symmetry": "Bu (⊥ b)", "relative_intensity": 0, "raman_active": false, "kinetic_energy": "O 66%, V 22%"}, {"frequency_cm-1": 216, "symmetry": "Au (∥ b)", "relative_intensity": 0, "raman_active": false, "kinetic_energy": "O 88%"}, {"frequency_cm-1": 219, "symmetry": "Au (∥ b)", "relative_intensity": 0, "raman_active": false, "kinetic_energy": "O 67%, V 31%"}, {"frequency_cm-1": 225, "symmetry": "Bg", "relative_intensity": null, "raman_active": true, "kinetic_energy": "O 88%"}, {"frequency_cm-1": 225, "symmetry": "Bu (⊥ b)", "relative_intensity": 0, "raman_active": false, "kinetic_energy": "O 73%, V 21%"}, {"frequency_cm-1": 231, "symmetry": "Bg", "relative_intensity": null, "raman_active": true, "kinetic_energy": "O 78%, V 19%"}, {"frequency_cm-1": 232, "symmetry": "Ag", "relative_intensity": null, "raman_active": true, "kinetic_energy": "O 89%"}, {"frequency_cm-1": 244, "symmetry": "Bu (⊥ b)", "relative_intensity": 0, "raman_active": false, "kinetic_energy": "O 63%, V 26%"}, {"frequency_cm-1": 247, "symmetry": "Ag", "relative_intensity": null, "raman_active": true, "kinetic_energy": "O 74%, V 25%"}, {"frequency_cm-1": 249, "symmetry": "Bg", "relative_intensity": null, "raman_active": true, "kinetic_energy": "O 67%, V 30%"}, {"frequency_cm-1": 254, "symmetry": "Au (∥ b)", "relative_intensity": 0, "raman_active": false, "kinetic_energy": "O 71%, V 28%"}, {"frequency_cm-1": 258, "symmetry": "Au (∥ b)", "relative_intensity": 0, "raman_active": false, "kinetic_energy": "V 52%, O 47%"}, {"frequency_cm-1": 258, "symmetry": "Bu (⊥ b)", "relative_intensity": 0, "raman_active": false, "kinetic_energy": "O 85%"}, {"frequency_cm-1": 258, "symmetry": "Bg", "relative_intensity": null, "raman_active": true, "kinetic_energy": "O 64%, V 36%"}, {"frequency_cm-1": 263, "symmetry": "Au (∥ b)", "relative_intensity": 0, "raman_active": false, "kinetic_energy": "O 76%, V 20%"}, {"frequency_cm-1": 264, "symmetry": "Bg", "relative_intensity": null, "raman_active": true, "kinetic_energy": "O 69%, V 29%"}, {"frequency_cm-1": 269, "symmetry": "Ag", "relative_intensity": null, "raman_active": true, "kinetic_energy": "O 69%, V 27%"}, {"frequency_cm-1": 271, "symmetry": "Bu (⊥ b)", "relative_intensity": 7, "raman_active": false, "kinetic_energy": "O 50%, V 48%"}, {"frequency_cm-1": 275, "symmetry": "Ag", "relative_intensity": null, "raman_active": true, "kinetic_energy": "O 84%, V 16%"}, {"frequency_cm-1": 279, "symmetry": "Bu (⊥ b)", "relative_intensity": 10, "raman_active": false, "kinetic_energy": "O 79%, V 20%"}, {"frequency_cm-1": 280, "symmetry": "Au (∥ b)", "relative_intensity": 0, "raman_active": false, "kinetic_energy": "O 70%, V 30%"}, {"frequency_cm-1": 290, "symmetry": "Ag", "relative_intensity": null, "raman_active": true, "kinetic_energy": "O 72%, V 28%"}, {"frequency_cm-1": 296, "symmetry": "Bu (⊥ b)", "relative_intensity": 1, "raman_active": false, "kinetic_energy": "O 69%, V 30%"}, {"frequency_cm-1": 299, "symmetry": "Bg", "relative_intensity": null, "raman_active": true, "kinetic_energy": "O 74%, V 26%"}, {"frequency_cm-1": 305, "symmetry": "Au (∥ b)", "relative_intensity": 3, "raman_active": false, "kinetic_energy": "O 85%"}, {"frequency_cm-1": 306, "symmetry": "Bg", "relative_intensity": null, "raman_active": true, "kinetic_energy": "O 83%, V 16%"}, {"frequency_cm-1": 306, "symmetry": "Ag", "relative_intensity": null, "raman_active": true, "kinetic_energy": "O 60%, V 39%"}, {"frequency_cm-1": 310, "symmetry": "Au (∥ b)", "relative_intensity": 0, "raman_active": false, "kinetic_energy": "O 74%, V 25%"}, {"frequency_cm-1": 312, "symmetry": "Ag", "relative_intensity": null, "raman_active": true, "kinetic_energy": "O 52%, V 47%"}, {"frequency_cm-1": 318, "symmetry": "Bu (⊥ b)", "relative_intensity": 7, "raman_active": false, "kinetic_energy": "O 61%, V 38%"}, {"frequency_cm-1": 322, "symmetry": "Bg", "relative_intensity": null, "raman_active": true, "kinetic_energy": "O 90%"}, {"frequency_cm-1": 323, "symmetry": "Bu (⊥ b)", "relative_intensity": 2, "raman_active": false, "kinetic_energy": "O 75%, V 24%"}, {"frequency_cm-1": 330, "symmetry": "Ag", "relative_intensity": null, "raman_active": true, "kinetic_energy": "O 95%"}, {"frequency_cm-1": 344, "symmetry": "Au (∥ b)", "relative_intensity": 15, "raman_active": false, "kinetic_energy": "O 72%, V 28%"}, {"frequency_cm-1": 348, "symmetry": "Bu (⊥ b)", "relative_intensity": 0, "raman_active": false, "kinetic_energy": "O 97%"}, {"frequency_cm-1": 350, "symmetry": "Bg", "relative_intensity": null, "raman_active": true, "kinetic_energy": "O 90%"}, {"frequency_cm-1": 350, "symmetry": "Ag", "relative_intensity": null, "raman_active": true, "kinetic_energy": "O 94%"}, {"frequency_cm-1": 356, "symmetry": "Bu (⊥ b)", "relative_intensity": 20, "raman_active": false, "kinetic_energy": "O 76%, V 24%"}, {"frequency_cm-1": 357, "symmetry": "Au (∥ b)", "relative_intensity": 0, "raman_active": false, "kinetic_energy": "O 95%"}, {"frequency_cm-1": 359, "symmetry": "Bg", "relative_intensity": null, "raman_active": true, "kinetic_energy": "O 89%"}, {"frequency_cm-1": 360, "symmetry": "Au (∥ b)", "relative_intensity": 0, "raman_active": false, "kinetic_energy": "O 79%, V 20%"}, {"frequency_cm-1": 364, "symmetry": "Ag", "relative_intensity": null, "raman_active": true, "kinetic_energy": "O 85%, V 15%"}, {"frequency_cm-1": 372, "symmetry": "Bu (⊥ b)", "relative_intensity": 5, "raman_active": false, "kinetic_energy": "O 91%"}, {"frequency_cm-1": 374, "symmetry": "Ag", "relative_intensity": null, "raman_active": true, "kinetic_energy": "O 82%, V 18%"}, {"frequency_cm-1": 376, "symmetry": "Bg", "relative_intensity": null, "raman_active": true, "kinetic_energy": "O 83%, V 17%"}, {"frequency_cm-1": 377, "symmetry": "Bu (⊥ b)", "relative_intensity": 0, "raman_active": false, "kinetic_energy": "O 86%"}, {"frequency_cm-1": 382, "symmetry": "Ag", "relative_intensity": null, "raman_active": true, "kinetic_energy": "O 79%, V 21%"}, {"frequency_cm-1": 382, "symmetry": "Au (∥ b)", "relative_intensity": 4, "raman_active": false, "kinetic_energy": "O 80%, V 20%"}, {"frequency_cm-1": 386, "symmetry": "Au (∥ b)", "relative_intensity": 2, "raman_active": false, "kinetic_energy": "O 83%, V 17%"}, {"frequency_cm-1": 389, "symmetry": "Bu (⊥ b)", "relative_intensity": 6, "raman_active": false, "kinetic_energy": "O 66%, V 34%"}, {"frequency_cm-1": 390, "symmetry": "Bg", "relative_intensity": null, "raman_active": true, "kinetic_energy": "O 85%"}, {"frequency_cm-1": 393, "symmetry": "Ag", "relative_intensity": null, "raman_active": true, "kinetic_energy": "O 86%"}, {"frequency_cm-1": 397, "symmetry": "Ag", "relative_intensity": null, "raman_active": true, "kinetic_energy": "O 80%, V 20%"}, {"frequency_cm-1": 399, "symmetry": "Bg", "relative_intensity": null, "raman_active": true, "kinetic_energy": "O 86%"}, {"frequency_cm-1": 407, "symmetry": "Au (∥ b)", "relative_intensity": 0, "raman_active": false, "kinetic_energy": "O 78%, V 21%"}, {"frequency_cm-1": 409, "symmetry": "Bu (⊥ b)", "relative_intensity": 1, "raman_active": false, "kinetic_energy": "O 93%"}, {"frequency_cm-1": 410, "symmetry": "Bg", "relative_intensity": null, "raman_active": true, "kinetic_energy": "O 57%, V 43%"}, {"frequency_cm-1": 412, "symmetry": "Bg", "relative_intensity": null, "raman_active": true, "kinetic_energy": "O 86%"}, {"frequency_cm-1": 422, "symmetry": "Au (∥ b)", "relative_intensity": 0, "raman_active": false, "kinetic_energy": "O 84%, V 16%"}, {"frequency_cm-1": 424, "symmetry": "Au (∥ b)", "relative_intensity": 0, "raman_active": false, "kinetic_energy": "O 73%, V 26%"}, {"frequency_cm-1": 424, "symmetry": "Bu (⊥ b)", "relative_intensity": 0, "raman_active": false, "kinetic_energy": "O 82%, V 17%"}, {"frequency_cm-1": 425, "symmetry": "Bg", "relative_intensity": null, "raman_active": true, "kinetic_energy": "O 84%, V 16%"}, {"frequency_cm-1": 427, "symmetry": "Ag", "relative_intensity": null, "raman_active": true, "kinetic_energy": "O 85%"}, {"frequency_cm-1": 459, "symmetry": "Bu (⊥ b)", "relative_intensity": 10, "raman_active": false, "kinetic_energy": "O 75%, V 25%"}, {"frequency_cm-1": 460, "symmetry": "Ag", "relative_intensity": null, "raman_active": true, "kinetic_energy": "O 75%, V 24%"}, {"frequency_cm-1": 464, "symmetry": "Au (∥ b)", "relative_intensity": 11, "raman_active": false, "kinetic_energy": "O 75%, V 25%"}, {"frequency_cm-1": 473, "symmetry": "Ag", "relative_intensity": null, "raman_active": true, "kinetic_energy": "O 91%"}, {"frequency_cm-1": 478, "symmetry": "Bu (⊥ b)", "relative_intensity": 0, "raman_active": false, "kinetic_energy": "O 90%"}, {"frequency_cm-1": 480, "symmetry": "Bg", "relative_intensity": null, "raman_active": true, "kinetic_energy": "O 71%, V 28%"}, {"frequency_cm-1": 482, "symmetry": "Au (∥ b)", "relative_intensity": 2, "raman_active": false, "kinetic_energy": "O 76%, V 24%"}, {"frequency_cm-1": 496, "symmetry": "Bg", "relative_intensity": null, "raman_active": true, "kinetic_energy": "O 68%, V 32%"}, {"frequency_cm-1": 725, "symmetry": "Bu (⊥ b)", "relative_intensity": 71, "raman_active": false, "kinetic_energy": "O 65%, V 35%", "motion": "stretches V–O"}, {"frequency_cm-1": 725, "symmetry": "Ag", "relative_intensity": null, "raman_active": true, "kinetic_energy": "O 64%, V 36%", "motion": "stretches V–O"}, {"frequency_cm-1": 744, "symmetry": "Au (∥ b)", "relative_intensity": 13, "raman_active": false, "kinetic_energy": "O 70%, V 30%", "motion": "stretches V–O"}, {"frequency_cm-1": 747, "symmetry": "Bg", "relative_intensity": null, "raman_active": true, "kinetic_energy": "O 69%, V 31%", "motion": "stretches V–O"}, {"frequency_cm-1": 767, "symmetry": "Au (∥ b)", "relative_intensity": 71, "raman_active": false, "kinetic_energy": "O 76%, V 24%", "motion": "stretches V–O"}, {"frequency_cm-1": 772, "symmetry": "Bu (⊥ b)", "relative_intensity": 100, "raman_active": false, "kinetic_energy": "O 71%, V 29%", "motion": "stretches V–O"}, {"frequency_cm-1": 772, "symmetry": "Ag", "relative_intensity": null, "raman_active": true, "kinetic_energy": "O 72%, V 28%", "motion": "stretches V–O"}, {"frequency_cm-1": 788, "symmetry": "Ag", "relative_intensity": null, "raman_active": true, "kinetic_energy": "O 74%, V 26%", "motion": "stretches V–O"}, {"frequency_cm-1": 788, "symmetry": "Bg", "relative_intensity": null, "raman_active": true, "kinetic_energy": "O 73%, V 27%", "motion": "stretches V–O"}, {"frequency_cm-1": 796, "symmetry": "Bu (⊥ b)", "relative_intensity": 0, "raman_active": false, "kinetic_energy": "O 79%, V 21%", "motion": "stretches V–O"}, {"frequency_cm-1": 802, "symmetry": "Au (∥ b)", "relative_intensity": 7, "raman_active": false, "kinetic_energy": "O 70%, V 30%", "motion": "stretches V–O"}, {"frequency_cm-1": 809, "symmetry": "Bu (⊥ b)", "relative_intensity": 10, "raman_active": false, "kinetic_energy": "O 80%, V 20%", "motion": "stretches V–O"}, {"frequency_cm-1": 809, "symmetry": "Ag", "relative_intensity": null, "raman_active": true, "kinetic_energy": "O 79%, V 21%", "motion": "stretches V–O"}, {"frequency_cm-1": 819, "symmetry": "Bg", "relative_intensity": null, "raman_active": true, "kinetic_energy": "O 73%, V 27%", "motion": "stretches V–O"}, {"frequency_cm-1": 833, "symmetry": "Au (∥ b)", "relative_intensity": 0, "raman_active": false, "kinetic_energy": "O 65%, V 35%", "motion": "stretches V–O"}, {"frequency_cm-1": 837, "symmetry": "Bu (⊥ b)", "relative_intensity": 39, "raman_active": false, "kinetic_energy": "O 66%, V 34%", "motion": "stretches V–O"}, {"frequency_cm-1": 837, "symmetry": "Au (∥ b)", "relative_intensity": 12, "raman_active": false, "kinetic_energy": "O 73%, V 27%", "motion": "stretches V–O"}, {"frequency_cm-1": 846, "symmetry": "Ag", "relative_intensity": null, "raman_active": true, "kinetic_energy": "O 66%, V 34%", "motion": "stretches V–O"}, {"frequency_cm-1": 847, "symmetry": "Bg", "relative_intensity": null, "raman_active": true, "kinetic_energy": "O 66%, V 33%", "motion": "stretches V–O"}, {"frequency_cm-1": 866, "symmetry": "Bg", "relative_intensity": null, "raman_active": true, "kinetic_energy": "O 90%", "motion": "stretches V–O"}, {"frequency_cm-1": 871, "symmetry": "Ag", "relative_intensity": null, "raman_active": true, "kinetic_energy": "O 89%", "motion": "stretches V–O"}, {"frequency_cm-1": 875, "symmetry": "Bu (⊥ b)", "relative_intensity": 0, "raman_active": false, "kinetic_energy": "O 93%", "motion": "stretches V–O"}, {"frequency_cm-1": 879, "symmetry": "Au (∥ b)", "relative_intensity": 5, "raman_active": false, "kinetic_energy": "O 95%", "motion": "stretches V–O"}, {"frequency_cm-1": 881, "symmetry": "Ag", "relative_intensity": null, "raman_active": true, "kinetic_energy": "O 99%", "motion": "stretches V–O"}, {"frequency_cm-1": 882, "symmetry": "Bg", "relative_intensity": null, "raman_active": true, "kinetic_energy": "O 91%", "motion": "stretches V–O"}, {"frequency_cm-1": 887, "symmetry": "Bu (⊥ b)", "relative_intensity": 0, "raman_active": false, "kinetic_energy": "O 90%", "motion": "stretches V–O"}, {"frequency_cm-1": 907, "symmetry": "Bg", "relative_intensity": null, "raman_active": true, "kinetic_energy": "O 67%, V 33%", "motion": "stretches V–O"}, {"frequency_cm-1": 907, "symmetry": "Bu (⊥ b)", "relative_intensity": 33, "raman_active": false, "kinetic_energy": "O 68%, V 32%", "motion": "stretches V–O"}, {"frequency_cm-1": 907, "symmetry": "Au (∥ b)", "relative_intensity": 0, "raman_active": false, "kinetic_energy": "O 69%, V 31%", "motion": "stretches V–O"}, {"frequency_cm-1": 908, "symmetry": "Ag", "relative_intensity": null, "raman_active": true, "kinetic_energy": "O 67%, V 33%", "motion": "stretches V–O"}, {"frequency_cm-1": 921, "symmetry": "Au (∥ b)", "relative_intensity": 9, "raman_active": false, "kinetic_energy": "O 86%", "motion": "stretches V–O"}, {"frequency_cm-1": 935, "symmetry": "Ag", "relative_intensity": null, "raman_active": true, "kinetic_energy": "O 75%, V 25%", "motion": "stretches V–O"}, {"frequency_cm-1": 935, "symmetry": "Bg", "relative_intensity": null, "raman_active": true, "kinetic_energy": "O 76%, V 24%", "motion": "stretches V–O"}, {"frequency_cm-1": 953, "symmetry": "Bu (⊥ b)", "relative_intensity": 0, "raman_active": false, "kinetic_energy": "O 76%, V 24%", "motion": "stretches V–O"}, {"frequency_cm-1": 975, "symmetry": "Au (∥ b)", "relative_intensity": 0, "raman_active": false, "kinetic_energy": "O 80%, V 20%", "motion": "stretches V–O"}, {"frequency_cm-1": 977, "symmetry": "Bg", "relative_intensity": null, "raman_active": true, "kinetic_energy": "O 80%, V 20%", "motion": "stretches V–O"}]}, "structure": {"cell": {"a": 6.96, "b": 16.252, "c": 7.291, "beta": 116.02}, "sites": [["Sr", "4e", 0.2479, 0.1254, 0.5004], ["Sr", "4e", 0.2497, 0.5483, 0.4968], ["V", "4e", 0.2492, 0.579, 0.9988], ["V", "4e", 0.25, 0.7445, 0.717], ["V", "4e", 0.2511, 0.1601, 0.0014], ["O", "4e", 0.0527, 0.2232, 0.8328], ["O", "4e", 0.0537, 0.5192, 0.8362], ["O", "4e", 0.1419, 0.0973, 0.1154], ["O", "4e", 0.1546, 0.6403, 0.1405], ["O", "4e", 0.2427, 0.7126, 0.4993], ["O", "4e", 0.3492, 0.6384, 0.8587], ["O", "4e", 0.3638, 0.0989, 0.8878], ["O", "4e", 0.4399, 0.518, 0.1626], ["O", "4e", 0.444, 0.2257, 0.1688]], "relaxed_in": "r²SCAN+U (U = 1 eV on V)", "starting_structure": "a calculated one from the Alexandria database"}, "ground_state": {"method": "r²SCAN+U", "program": "dft", "energy_above_hull_meV_per_atom": 0, "magnetic_order": "antiferromagnetic"}, "notes_on_the_results": {"notes": ["The Born charges, as means over directions and each element's atoms, are 2.76 for Sr, 4.19 for V and −2.01 for O. A line's dipole needn't follow from the mean Born charges, since their principal values run from 3.15 to 5.54 for V and from −4.53 to −0.86 for O.", "The lowest vibration at Γ, at 14 cm⁻¹, is too near zero to tell whether the crystal would distort."]}, "run_times": {"this_property": ["r²SCAN+U finite-difference Γ-point phonons with their ground state (112 atoms, 12 k-points, spin-polarised): 3.1 h on 16 vCPUs (Intel Xeon).", "r²SCAN+U single point with Berry-phase polarisation, 85 runs (112 atoms, 24 k-points, spin-polarised): 3.4 to 17 min each on 16 vCPUs, summing to 12 h.", "HSE06 single point (112 atoms, 4 k-points, spin-polarised): 49 min on 32 vCPUs (Intel Xeon).", "HSE06 DFPT permittivity and Born charges with their ground state (112 atoms, 4 k-points, further k-points of its own for the field's response, spin-polarised): 83 min on 32 vCPUs (Intel Xeon).", "Together these used 310 vCPU-hours."]}}